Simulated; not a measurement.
{"formula": "Ag3VO4", "space_group": "Pmn2_1", "property": "orbital make-up of the electronic states", "method": {"name": "r²SCAN, with Löwdin's projections of the states", "program": "our DFT code", "known_error": "In our tests on 61 crystals, our DFT code and VASP agreed within 0.05 eV on a centre and 1 point on a share nine times in ten, but another choice of orbitals often changes a share by 10 to 60% of itself, and typically moves a centre by 0.1 eV, or by 0.3 for an early metal's d and 0.7 for a metal's p."}, "notes": ["Our DFT code projects the states on free atoms' orbitals, made orthogonal by Löwdin's method, and our own script averages over energy, so counts and shares are approximate.", "A shell's centre is the mean energy of the middle 80% of its filled states, over all its element's atoms, and its marks are the means around their 10% and 90% points. Its count includes its share of the bonds, so a formally empty shell has one too.", "What a shell has below the lowest energy that is counted, as in the 2s bands of N, O and F, is left out, so its count can be short.", "Energies are from the valence-band top, and states are counted down to −12 eV. A shell may have gaps between its marks, so its centre is a mean and needn't be a level. Weight in a distant band can pull a mark far out, and the centre too.", "The shares of the highest filled and the lowest empty state are means over any states that are degenerate with them. Those within 0.3 eV can differ, since a flatter band nearby can outweigh that state.", "The remaining notes are on the crystal's structure and ground state.", "r²SCAN puts Cu's and Ag's filled d levels too high, so such a compound's gap is typically 0.8 to 1.5 eV too narrow, and can close."], "caution": "Some of these results are doubtful; see the notes after them.", "structure": {"cell": {"a": 6.806, "b": 5.548, "c": 6.217}, "sites": [["Ag", "2a", 0, 0.3188, 0], ["Ag", "4b", 0.2084, 0.7983, -0.0068], ["V", "2a", 0, 0.6734, 0.4461], ["O", "2a", 0, 0.3769, 0.3603], ["O", "2a", 0, 0.678, 0.7192], ["O", "4b", 0.2101, 0.8174, 0.3522]], "relaxed_in": "r²SCAN", "starting_structure": "a calculated one from the Open Quantum Materials Database"}, "values": {"filled_shells": {"Ag 4d": {"electrons_per_atom": 9.8, "centre_eV": -2.38, "lower_mark_eV": -4.4, "upper_mark_eV": -1.0}, "V 3d": {"electrons_per_atom": 3.0, "centre_eV": -4.16, "lower_mark_eV": -5.4, "upper_mark_eV": -1.4}, "O 2p": {"electrons_per_atom": 4.9, "centre_eV": -3.65, "lower_mark_eV": -5.2, "upper_mark_eV": -0.9}}, "shares_within_0.3_eV_of_the_valence_band_top_percent": {"Ag 4d": 50, "O 2p": 47, "V 3d": 1, "the rest": 2}, "shares_within_0.3_eV_of_the_conduction_band_bottom_percent": {"O 2p": 10, "Ag 4d": 10, "V 3d": 4, "the rest": 76}, "shares_of_the_highest_filled_state_percent": {"Ag 4d": 49, "O 2p": 48, "V 3d": 1, "the rest": 1}, "shares_of_the_lowest_empty_state_percent": {"O 2p": 12, "Ag 4d": 12, "V 3d": 1, "the rest": 76}}, "ground_state": {"method": "r²SCAN", "program": "our DFT code", "energy_above_hull_meV_per_atom": 21, "magnetic_order": "none"}, "notes_on_the_results": {"notes": ["The rest of the states lies in shells that aren't named, such as most elements' outer s, or in no orbital, as between the atoms. At the conduction-band bottom it is so large that the named shells are a poor description. Most metals' empty p shells aren't projected on, so their neighbours' counts and shares take in part of that weight.", "The remaining notes are on the crystal's structure and ground state.", "The crystal's relaxation moved far from the starting structure.", "The crystal lies 21 meV per atom above another structure of this formula, a measured one (COD 4001677) in space group C2/c."]}, "run_times": {"this_property": ["Our DFT code, r²SCAN single point with density of states (16 atoms, 80 k-points, 720-point k-mesh for the density of states): 45 s on 16 vCPUs (AMD EPYC)."]}}